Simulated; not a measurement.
{"formula": "Zr2FeZn3", "space_group": "R-3m", "property": "magnetic ground state among collinear orders", "method": {"name": "r²SCAN", "program": "dft", "known_error": "On metals of V to Ni other than oxides and halides in our tests, it told rightly whether a magnet has a net moment or is an antiferromagnet in 82 of 96, made strong magnets' net moments 14% too large on average, and gave moments to 13 of 22 that have no magnetic order. Its competing phases and elements may have used any of our builds. Put on one zero, their energies agreed within 0.13 meV per atom in nine of ten, but about one magnetic run in fifty ended in another state."}, "notes": ["The moments are spins alone, and a site's is that within a sphere whose radius is about 0.4 of its atom's shortest bond.", "Moments that are too large can reverse the polarisation's sign, as they do in iron.", "r²SCAN puts the magnetic metals Cr, Fe and Co too low in energy beside many of their compounds, so one that has been made can seem unstable, most of all where that element is among its competing phases.", "In our tests r²SCAN made most magnetic metals' net moments too large, a few by over half. A weak moment can be several times too large, and even a large one may not be real."], "caution": "Some of these results are doubtful; see the notes after them.", "structure": {"cell": {"a": 5.143, "c": 12.798}, "sites": [["Zr", "6c", 0, 0, 0.3744], ["Fe", "3a", 0, 0, 0], ["Zn", "9d", 0.5, 0, 0.5]], "relaxed_in": "r²SCAN", "starting_structure": "a calculated one from the Alexandria database"}, "values": {"magnetic_order": "ferrimagnetic", "kind_of_order_is_decided_in_this_method": true, "net_moment_μB_per_formula_unit": 0.55, "magnetisation_T": 0.065, "site_moments_μB": {"Zr": -0.64, "Fe": 2.8}, "spin_polarisation_at_fermi_level_percent": -27, "list_of_orders": [{"order": "parallel spins on Fe with Zr opposed", "energy_meV_per_magnetic_atom": 0}, {"order": "spins opposed in none of the Fe–Fe pairs at 5.14 Å and half at 5.20 Å", "energy_meV_per_magnetic_atom": 50}, {"order": "spins opposed in none of the Fe–Fe pairs at 5.14 Å and all at 5.20 Å", "energy_meV_per_magnetic_atom": 68}, {"order": "spins opposed in 2/3 of the Fe–Fe pairs at 5.14 Å and 2/3 at 5.20 Å", "energy_meV_per_magnetic_atom": 125}]}, "ground_state": {"method": "r²SCAN", "program": "dft", "energy_above_hull_meV_per_atom": 73}, "notes_on_the_results": {"notes": ["By their coarse meshes of k-points, the list's energies can be several meV off.", "The polarisation is averaged over about 0.1 eV, and is negative since it favours the minority spin.", "This is the lowest state found from seven collinear starts. The list's distances and energies, per Fe, are from rougher runs with fewer k-points, on the structure relaxed from parallel spins. With the two compared states relaxed and with the full k-points, the best other state of short period whose large spins aren't parallel (spins opposed in none of the pairs at 5.14 Å and all at 5.20 Å) lies 53 meV per Fe higher. An order that turns over less often, as with two layers up and two down, or unevenly, as with one spin in four, lies closer to parallel spins, at +40 meV per Fe with the full k-points, but isn't counted as the best other state. The list leaves out further states, from +181 up."]}}